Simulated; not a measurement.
{"formula": "CoFe3V2(PO4)6", "space_group": "P1", "property": "orbital make-up of the electronic states", "method": {"name": "r²SCAN+U (U = 2.3 eV on Co, 2.5 eV on Fe and 1 eV on V), with Löwdin's projections of the states", "program": "our DFT code", "known_error": "In our tests on eleven compounds of Cr to Ni, VASP's U, which acts on other orbitals than our DFT code's, gave the d states 1 to 9 points more of the valence edge, in one made the lowest empty state another band's, and moved the d states' centre up by up to 0.4 eV and the anion's p down by up to 0.6 in the five where those were compared, while another choice of orbitals often changes a share by 10 to 60% of itself."}, "notes": ["Our DFT code projects the states on free atoms' orbitals, made orthogonal by Löwdin's method, and our own script averages over energy, so counts and shares are approximate.", "A shell's centre is the mean energy of the middle 80% of its filled states, over all its element's atoms, and its marks are the means around their 10% and 90% points. Its count includes its share of the bonds, so a formally empty shell has one too.", "What a shell has below the lowest energy that is counted, as in the 2s bands of N, O and F, is left out, so its count can be short.", "Energies are from the valence-band top, and states are counted down to −12 eV. A shell may have gaps between its marks, so its centre is a mean and needn't be a level. Weight in a distant band can pull a mark far out, and the centre too.", "The U lowers the filled states of the shell that it acts on and raises the empty ones, so these figures depend on its size.", "The shares of the highest filled and the lowest empty state are means over any states that are degenerate with them. Those within 0.3 eV can differ, since a flatter band nearby can outweigh that state.", "The rest of the states lies in shells that aren't named, such as most elements' outer s, or in no orbital, as between the atoms. Most metals' empty p shells aren't projected on, so their neighbours' counts and shares take in part of that weight.", "The remaining notes are on the crystal's structure and ground state.", "In our tests on oxides, the gap in r²SCAN with a U missed measured ones by 0.5 eV on average, and was about as often too wide as too narrow.", "r²SCAN+U can choose the wrong magnetic order, or give one to a crystal that really has none.", "With a U, an order of the d orbitals can distort a crystal far more than it really does."], "caution": "The crystal's structure or ground state is in some doubt; see the notes after the results.", "structure": {"cell": {"a": 8.272, "b": 8.294, "c": 8.388, "alpha": 61.8, "beta": 61.87, "gamma": 62.32}, "sites": [["Co", "1a", 0, 0, 0], ["Fe", "1a", 0.2907, 0.2926, 0.2952], ["Fe", "1a", 0.5018, 0.5007, 0.4992], ["Fe", "1a", 0.7916, 0.7933, 0.7954], ["V", "1a", 0.1444, 0.1466, 0.1466], ["V", "1a", 0.6469, 0.647, 0.6477], ["P", "1a", 0.0984, 0.695, 0.3968], ["P", "1a", 0.1944, 0.6006, 0.8971], ["P", "1a", 0.3944, 0.0968, 0.6955], ["P", "1a", 0.5985, 0.8978, 0.1949], ["P", "1a", 0.6957, 0.3973, 0.0991], ["P", "1a", 0.8969, 0.1961, 0.6004], ["O", "1a", 0.0409, 0.6452, 0.8203], ["O", "1a", 0.0509, 0.2095, 0.3985], ["O", "1a", 0.0854, 0.8981, 0.2423], ["O", "1a", 0.1408, 0.54, 0.3236], ["O", "1a", 0.1531, 0.754, 0.9725], ["O", "1a", 0.2056, 0.3968, 0.0512], ["O", "1a", 0.2384, 0.0818, 0.8963], ["O", "1a", 0.2535, 0.652, 0.4711], ["O", "1a", 0.3248, 0.1383, 0.5387], ["O", "1a", 0.3946, 0.0514, 0.2073], ["O", "1a", 0.3989, 0.5873, 0.7429], ["O", "1a", 0.4676, 0.254, 0.6537], ["O", "1a", 0.5397, 0.322, 0.142], ["O", "1a", 0.5496, 0.8936, 0.711], ["O", "1a", 0.5848, 0.7434, 0.3958], ["O", "1a", 0.6443, 0.824, 0.0402], ["O", "1a", 0.6526, 0.469, 0.2548], ["O", "1a", 0.7096, 0.5525, 0.8984], ["O", "1a", 0.7426, 0.4003, 0.5848], ["O", "1a", 0.7551, 0.9738, 0.153], ["O", "1a", 0.8193, 0.0418, 0.6439], ["O", "1a", 0.8943, 0.708, 0.5516], ["O", "1a", 0.8995, 0.2433, 0.0843], ["O", "1a", 0.9692, 0.1559, 0.7549]], "relaxed_in": "r²SCAN+U (U = 2.3 eV on Co, 2.5 eV on Fe and 1 eV on V)", "starting_structure": "a calculated one from the Alexandria database"}, "values": {"filled_shells": {"Co 3d": {"electrons_per_atom": 6.7, "centre_eV": -5.03, "lower_mark_eV": -7.8, "upper_mark_eV": -1.5}, "Fe 3d": {"electrons_per_atom": 5.6, "centre_eV": -5.94, "lower_mark_eV": -8.1, "upper_mark_eV": -2.0}, "V 3d": {"electrons_per_atom": 3.0, "centre_eV": -1.86, "lower_mark_eV": -6.3, "upper_mark_eV": 0.0}, "P 3p": {"electrons_per_atom": 1.0, "centre_eV": -5.64, "lower_mark_eV": -7.5, "upper_mark_eV": -2.8}, "O 2p": {"electrons_per_atom": 5.1, "centre_eV": -3.42, "lower_mark_eV": -7.4, "upper_mark_eV": -0.9}}, "shares_within_0.3_eV_of_the_valence_band_top_percent": {"V 3d": 65, "O 2p": 31, "Fe 3d": 1, "the rest": 2}, "shares_within_0.3_eV_of_the_conduction_band_bottom_percent": {"Co 3d": 78, "O 2p": 17, "V 3d": 1, "P 3p": 1, "the rest": 2}, "shares_of_the_highest_filled_state_percent": {"V 3d": 58, "O 2p": 39, "Fe 3d": 1, "the rest": 1}, "shares_of_the_lowest_empty_state_percent": {"Co 3d": 77, "O 2p": 18, "V 3d": 2, "P 3p": 1, "the rest": 2}, "other_spins_edge_below_the_valence_band_top_eV": 0.02, "other_spins_edge_above_the_conduction_band_bottom_eV": 0.59, "top_and_bottom_have_opposite_spins": true}, "ground_state": {"method": "r²SCAN+U", "program": "our DFT code", "energy_above_hull_meV_per_atom": 69, "magnetic_order": "ferrimagnetic", "kind_of_order_is_decided_in_this_method": false}, "notes_on_the_results": {"notes": ["The remaining notes are on the crystal's structure and ground state.", "The crystal's relaxation began in space group R3 with 36 atoms in the primitive cell, and didn't keep that symmetry.", "The magnetic order is undecided, since the lowest states are too close to rank with confidence.", "The electrons with a U may settle in several states, and this is the lowest that a search found in this cell."]}, "run_times": {"this_property": ["Our DFT code, r²SCAN+U single point with density of states (36 atoms, 4×4×4 k-mesh, 8×8×8 k-mesh for the density of states, spin-polarised): 11 min on 16 vCPUs (AMD EPYC)."]}}